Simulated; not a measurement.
{"formula": "CaScMo2O8", "space_group": "I-4", "property": "altermagnetism and spin splitting", "method": {"name": "r²SCAN+U (U = 2.7 eV on Mo)", "program": "dft", "known_error": "Its classing of a given order agreed with a second analysis for all 137 antiferromagnets in our tests, so it is as sure as the calculated order and structure."}, "notes": ["These values belong to the calculated collinear order, which may well not be the real one, and another order would have others.", "The remaining notes are on the crystal's structure and ground state.", "The gap in r²SCAN+U may be too narrow, but a U on Mo or W can also open a gap in a crystal that is really a metal.", "r²SCAN+U can choose the wrong magnetic order, or give one to a crystal that really has none.", "A U can give moments to a compound with one d electron that really has none, as it does the metal SrVO₃, and VO₂, whose ions really pair."], "values": {"is_altermagnet": false, "largest_spin_moment_within_a_sphere_μB": 0.46}, "structure": {"cell": {"a": 5.067, "c": 11.047}, "sites": [["Ca", "2a", 0, 0, 0], ["Sc", "2c", 0, 0.5, 0.25], ["Mo", "2b", 0, 0, 0.5], ["Mo", "2d", 0, 0.5, 0.75], ["O", "8g", 0.1648, 0.2445, 0.4123], ["O", "8g", 0.1895, 0.761, 0.8288]], "relaxed_in": "r²SCAN+U (U = 2.7 eV on Mo)", "starting_structure": "a calculated one from the Alexandria database"}, "ground_state": {"method": "r²SCAN+U", "program": "dft", "energy_above_hull_meV_per_atom": 64, "magnetic_order": "antiferromagnetic"}, "notes_on_the_results": {"notes": ["In the calculated order, spins are opposed in half of the Mo2–Mo2 pairs at 5.07 Å and in half at 6.58 Å. An element's sites are numbered as they come in the structure. The real crystal's pattern can be another.", "It isn't an altermagnet, since a translation takes one spin's atoms to the other's, which makes the two spins' bands the same at every k-point. None of the orders that were searched is one."]}}